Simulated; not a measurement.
{"formula": "Cs2ZnSe2", "space_group": "Ibam", "property": "spin–orbit splittings at the band edges", "method": {"name": "r²SCAN with spin–orbit coupling", "program": "dft", "known_error": "In our tests on 11 semiconductors with no atom heavier than tellurium, r²SCAN's split-off energies were typically 5% under the measured ones (in Carrier and Wei, arXiv:cond-mat/0403409), while its gaps are usually too narrow, and its spin splittings have had only one test against measurement (Sakano et al., arXiv:1205.3005)."}, "notes": ["The bands, and so the gap, were made self-consistent with spin–orbit coupling, with no atom moved.", "The crystal has an inversion, which with time reversal keeps every level twofold, so no band's spins are split.", "Coordinates of k are in the reciprocal axes of the conventional cell.", "The remaining notes are on the crystal's structure and ground state.", "The gap in r²SCAN+rVV10 is typically 20 to 30% too narrow, by our tests."], "values": {"r²SCAN_gap_without_the_coupling_eV": 2.85, "r²SCAN_gap_with_the_coupling_eV": 2.8, "valence_top_at": "near k = (0, 0, 0.25)", "conduction_bottom_at": "Γ", "valence_spin_splitting_meV": 0, "valence_spin_splitting_coefficient_α_eV_Å": 0, "conduction_spin_splitting_meV": 0, "conduction_spin_splitting_coefficient_α_eV_Å": 0}, "structure": {"cell": {"a": 7.386, "b": 14.281, "c": 6.619}, "sites": [["Cs", "8j", 0.1689, 0.3527, 0], ["Zn", "4a", 0, 0, 0.25], ["Se", "8j", 0.1747, 0.0953, 0]], "relaxed_in": "r²SCAN+rVV10", "starting_structure": "a calculated one, made by putting other elements into a structure from the Materials Project or the Crystallography Open Database and relaxing it with the learned potential PET-OMat"}, "ground_state": {"method": "r²SCAN+rVV10", "program": "dft", "energy_above_hull_meV_per_atom": 0, "magnetic_order": "none"}, "notes_on_the_results": {"notes": ["Without the coupling, neither edge is a threefold level that lies clear of the other bands, so no split-off energy is given."]}, "run_times": {"this_property": ["r²SCAN single point, 2 runs (10 atoms): 5 s (32 k-points) and 11 s (120 k-points) on 4 vCPUs (AMD EPYC 9R45).", "r²SCAN single point with band energies, 3 runs (10 atoms, 32 k-points): from 12 s (bands at 10 k-points) to 34 s (bands at 61 k-points) on 4 vCPUs (Intel Xeon), summing to 60 s.", "r²SCAN+SOC single point with band energies (10 atoms, 32 k-points, with a search for the band edges over many further k-points): 39 s on 16 vCPUs (Intel Xeon).", "Together these used 15 vCPU-minutes."]}}